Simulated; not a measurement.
{"formula": "ZrS2", "space_group": "P-3m1", "property": "Raman spectrum", "method": {"name": "harmonic modes at Γ, from force constants by displacements in r²SCAN+rVV10, and Born charges and Raman tensors by perturbation theory in r²SCAN, with Placzek's formula for a powder's areas at 532 nm and 300 K, off resonance", "program": "The DFT code, with our own scripts for the modes, their symmetries and their areas", "known_error": "In our tests on 40 insulators, half of 110 measured Raman lines were met within 1.4%, and nine in ten within 7%; the line of largest area was the one that is measured strongest in 8 of 10 crystals (whose spectra we took from memory), and no efficiency was set against a measured one."}, "notes": ["Strongest means of largest area. Widths aren't calculated, and a narrow line may stand taller.", "The remaining notes are on the crystal's structure and ground state.", "The gap in r²SCAN+rVV10 is typically 20 to 30% too narrow, by our tests."], "caution": "Some of these results are doubtful; see the notes after them.", "structure": {"cell": {"a": 3.674, "c": 5.86}, "sites": [["Zr", "1a", 0, 0, 0], ["S", "2d", "1/3", "2/3", 0.2462]], "relaxed_in": "r²SCAN+rVV10", "starting_structure": "a calculated one from the Materials Project"}, "values": {"lines_allowed_by_symmetry": 2, "strongest_line_cm-1": 323, "strongest_line_percent_of_area": 80, "strongest_line_efficiency_1e-9_per_cm_per_sr": 3700, "total_efficiency_1e-9_per_cm_per_sr": 4600, "lines": [{"frequency_cm-1": 255, "symmetry": "Eg", "area_percent_of_strongest": 24, "kinetic_energy_and_motion": "S 100%"}, {"frequency_cm-1": 323, "symmetry": "A1g", "area_percent_of_strongest": 100, "kinetic_energy_and_motion": "S 100%"}], "optical_modes_by_where_symmetry_allows_them": {"Raman": "A1g + Eg", "infrared": "A2u + Eu"}, "mean_electronic_permittivity": 8.09}, "measured": ["Measured: electronic permittivity 9.23 (CdI2 type, in the basal plane, 298 K, infrared reflectance)."], "ground_state": {"method": "r²SCAN+rVV10", "program": "dft", "energy_above_hull_meV_per_atom": 0, "magnetic_order": "none"}, "notes_on_the_results": {"notes": ["With a least direct gap of only 1.80 eV in r²SCAN+rVV10, the Raman strengths are rough, and in our test a gap of 1.2 eV gave ZnO the wrong strongest line. They grow fast as a gap narrows, so any error in the gap shows in them, and a laser of 2.33 eV that is near the real gap, or above it, gives other strengths, by resonance.", "A separate calculation of its harmonic spectrum, by frozen waves, found no imaginary mode at its own wavevectors."]}, "run_times": {"this_property": ["r²SCAN+rVV10 finite-difference Γ-point phonons with their ground state (3 atoms, 288 k-points): 45 s on 4 vCPUs (AMD EPYC).", "r²SCAN DFPT permittivity and Born charges with their ground state (3 atoms, 288 k-points, 288-point k-mesh for the field's response in a reduced basis): 66 s on 4 vCPUs (AMD EPYC).", "r²SCAN DFPT Raman tensors and χ⁽²⁾ with their ground state (3 atoms, 144 k-points, 1,152-point k-mesh for the field's response in a reduced basis): 7.1 min on 16 vCPUs (Intel Xeon).", "Together these used 2.0 vCPU-hours."]}}